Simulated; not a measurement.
{"formula": "GaS", "space_group": "P6_3/mmc", "property": "a calculation that gave no result", "of": {"calculation": "a search for hops in a learned potential", "settings": {"ion": "S", "by": "vacancy"}}, "method": {"name": "a search for hops in a learned potential, for the crystal as relaxed in r²SCAN+rVV10", "program": "UPET 0.3.1, and the DFT code"}, "notes": ["The remaining notes are on the crystal's structure and ground state.", "The gap in r²SCAN+rVV10 is typically 20 to 30% too narrow, by our tests."], "structure": {"cell": {"a": 3.581, "c": 15.507}, "sites": [["Ga", "4e", 0, 0, 0.1714], ["S", "4f", "1/3", "2/3", 0.1024]], "relaxed_in": "r²SCAN+rVV10", "starting_structure": "a calculated one from the Materials Project"}, "ground_state": {"method": "r²SCAN+rVV10", "program": "dft", "energy_above_hull_meV_per_atom": 0, "magnetic_order": "none"}, "notes_on_the_results": {"notes": ["No barrier is given for S by vacancies, since the search in the learned potential failed to reach the saddle of a hop that may decide the barrier, and a second search, in PET-OMat, gave no sound path either. So DFT had no sound path to calculate. The search ran in the learned potential PET-MAD, in a supercell of 72 atoms that repeats every 10.7 Å, with the crystal's lattice held. The vacancy and its saddles were then relaxed again in a cell of 288 atoms (18.9 Å), whose energies are given. The potential has no notion of charge. Energies are counted from the vacancy's lowest form. The lowest hops are one of 3.58 Å along a, with its saddle at 2.31 eV; one of 4.58 Å along c, at 2.95 eV; one of 5.81 Å, at 3.53 eV; one of 3.79 Å, at 3.60 eV. Of 5 candidate hops, 4 were followed to a saddle. As the potential relaxes them, without DFT, the hops that it followed to a saddle cross the crystal in the ab plane at 2.31 eV, which is at best an upper limit. That figure doesn't count as a value. Halfway along, and roughly relaxed by the potential in the smaller cell, one hop whose saddle wasn't reached lies at 0.74 eV. The search broke down there, so that is no result. Its band had its highest image at 0.69 eV when given up, which is no result either. The search was then repeated with PET-OMat as the potential. As the potential relaxes them, without DFT, the hops that it followed to a saddle cross the crystal in the ab plane at 2.02 eV, which is at best an upper limit. That figure doesn't count as a value. Halfway along, and roughly relaxed by the potential in the smaller cell, one hop whose saddle wasn't reached lies at 0.40 eV. The search broke down there, so that is no result. Its band had its highest image at 0.32 eV when given up, which is no result either. Every barrier, place, length and energy here, but the perfect crystal's, comes from structures that the learned potential relaxed and DFT didn't. Fixed settings of the search for hops, unless a run says otherwise: BFGS relaxes the defect's forms to 0.015 eV/Å or for 150 steps, whichever comes first. A band starts with 5 to 9 images between its ends, and has springs of 1 eV/Å² and the improved tangent. FIRE moves it to 0.3 eV/Å or for 25 steps, and then, with its top image climbing and looser limits for the others, to 0.04 eV/Å or for 80 steps. A band that passes a resting place is split there. A top image that hasn't settled is then moved on its own, by BFGS. A hop is given up if its ends relax to other places, if over 0.12 eV/Å is left on its top image, or if an atom jumps over 2.2 Å between images. In a larger cell BFGS relaxes each form and saddle to 0.01 eV/Å or for 110 steps, with a saddle kept from moving along its band. Any band still running 120 minutes into the search is stopped, and so is any relaxation at 180 minutes. Within one search, any second potential only recalculates the energies, with no atom moved, and its figures aren't given here."]}, "run_times": {"this_calculation": ["The learned potential PET-MAD, relaxations and nudged elastic bands for a vacancy's hops (71 atoms, at least 4 paths, minima and saddles relaxed again with 287 atoms): 10 min on 16 vCPUs (AMD EPYC).", "The learned potential PET-OMat, relaxations and nudged elastic bands for a vacancy's hops (71 atoms, at least 4 paths, minima and saddles relaxed again with 287 atoms): 4.6 min on 16 vCPUs (AMD EPYC).", "Together these used 3.9 vCPU-hours."]}}